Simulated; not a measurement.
{"material": "amorphous SiO₂/largely crystalline HfO₂ with an oxide layer of Li", "family": "dipole layers between amorphous silica and largely crystalline hafnia", "design": {"dopant": "Li", "codopant": null, "share": 50}, "added_cations_1e14_per_cm2": {"Li": 7.26}, "method": "Learned potentials made this structure. NEP89 quenched the two films, and PET-MAD relaxed them, and then, with every mass set to 25 u, melted the middle of the stack at 5000 K, held it at 3200 K for 4.5 ps, cooled it to 1400 K in 9 ps and then to 100 K, and relaxed it. r²SCAN at 500 eV (PAW, Γ point, dipole correction) then relaxed it for up to 12 steps, towards 0.12 eV/Å. Atoms tagged 0 stayed where the potentials put them, and those tagged 2 moved as one body. The undoped stacks' and crystalline oxides' values were calculated beforehand in the DFT code, with the same PAW files. A threshold shift is the vacuum step of a blank, which is the same stack with a layer of HfO₂, less this stack's.", "check_against_measurements": "This method missed its check: for six elements, differences between mean shifts were 0.32 V off, where 0.25 was allowed and predicting no change gives 0.44. That supports a large change's direction, and not its size. The other quantities are unchecked. No measured shift was compared for Li.", "limits": "There is no silicon channel, gate metal or fixed charge, and the layer was put at the interface by hand. The potentials have no explicit long-range electrostatics. PET-MAD's energies favour large dipoles more than r²SCAN's do, so it probably exaggerates differences between layers. The slab's free faces can set its gap. The melt's height is fixed by an assumed volume for each oxide, which the added thickness mostly repeats.", "note": "This is one small glass. Its step scatters from glass to glass by 0.6 to 1.2 V, depending on the layer, so only the mean of many is a prediction. A state's shares are as the DFT code divides it among the atoms, and another division would give other shares.", "zero_of_the_shifts": "The blank only adds HfO₂ to HfO₂, which should shift nothing, yet its vacuum step lies 0.26 ± 0.05 V from that of the stack with no layer, for an unknown cause. So the zero of these shifts is unsure by about that much, and those from the blank were mostly more negative than the measured ones.", "threshold_shift_of_all_cells_V": {"mean": -0.852, "standard_error": 0.079, "cells": 126, "mean_from_the_stack_with_no_layer": -0.586}, "r2SCAN": {"vacuum_step_hafnia_less_silica_eV": -0.713, "slab_gap_eV": 3.951, "highest_filled_state_shares": {"O": 0.93, "Si": 0.04, "Hf": 0.0, "Li": 0.02}, "lowest_empty_state_shares": {"O": 0.35, "Si": 0.0, "Hf": 0.64, "Li": 0.0}, "threshold_shift_V": -1.064, "largest_force_left_eV_per_angstrom": 0.107, "dopants": {"Li": {"effective_coordination_number": 3.1, "oxygen_bond_angstrom": 1.93, "share_of_its_oxygens_on_Si": 0.79, "share_of_its_oxygens_on_Hf": 0.67}}, "Si_O_Si_bridges": 38, "oxygens_on_one_Si": 20, "O_O_bonds": 0}, "structure_from_the_learned_potentials": {"cell_angstrom": [10.5, 10.5, 28.0], "elements": "O O Si O Si Si Si O O O O Si O O O O O O O Si O Si O Si O Si Si O O Si O Si O O O O O Si O O Si O Si Si O O Si O O O O Si Si O O O Si O Si O O O O O O O O Si O Si Si O O O O O Hf O O Hf Hf Hf O O Hf O O O O O Hf O O Hf Hf Hf Hf O O O O O Hf O Hf O O O Hf O O O O O O O Hf Hf Hf Hf Hf O Hf Hf O O O O O O Hf O O Hf O O O Hf O O Hf O O O Li Li Li Li Li O O Li O Li Li O", "tags": "101011100100100101101010100100100100001110111010000001001110011101100010112121111111211222211212121111211221211222221111112121111111211112211111111111111111", "positions_angstrom": [[3.773, 1.377, 10.244], [4.858, 1.587, 7.833], [4.819, 6.636, 9.73], [4.294, 5.002, 6.912], [0.019, 9.936, 15.31], [4.297, 1.095, 11.811], [8.066, 4.233, 14.69], [9.667, 4.363, 6.316], [8.791, 8.791, 8.459], [1.339, 9.226, 15.965], [9.619, 6.216, 7.979], [8.195, 3.984, 6.937], [3.7, 5.718, 10.419], [8.882, 0.385, 5.365], [7.023, 5.058, 6.581], [0.005, 2.914, 10.077], [2.601, 3.229, 6.1], [4.831, 10.02, 11.753], [7.963, 3.013, 10.937], [2.325, 1.642, 6.201], [0.236, 4.661, 18.487], [7.65, 1.052, 6.21], [9.61, 4.648, 14.947], [9.894, 7.629, 8.716], [4.906, 5.937, 15.175], [5.708, 5.776, 7.168], [1.197, 8.036, 6.44], [0.52, 5.338, 10.674], [0.794, 8.129, 8.037], [0.125, 5.529, 6.886], [2.908, 8.242, 11.488], [8.999, 10.402, 8.465], [2.305, 1.253, 7.804], [5.777, 1.703, 12.226], [0.942, 1.291, 5.458], [7.701, 0.554, 7.762], [5.988, 5.991, 8.756], [3.509, 1.893, 8.711], [5.451, 7.616, 10.872], [6.964, 10.01, 14.799], [3.423, 4.746, 11.727], [0.524, 9.231, 5.587], [5.499, 7.382, 14.772], [7.855, 8.874, 14.04], [1.991, 3.574, 15.064], [8.339, 3.732, 8.534], [0.797, 3.825, 11.165], [3.242, 3.494, 8.72], [4.696, 9.592, 7.277], [5.389, 7.23, 6.507], [7.774, 2.646, 6.158], [4.857, 0.524, 6.575], [4.173, 8.086, 7.184], [8.442, 6.034, 11.302], [3.883, 7.493, 8.678], [3.593, 0.827, 5.592], [8.931, 2.658, 9.73], [2.03, 1.369, 17.032], [9.962, 6.386, 11.384], [1.544, 5.079, 7.546], [6.196, 0.616, 5.677], [0.16, 6.612, 12.865], [0.299, 3.652, 12.707], [10.29, 7.65, 10.292], [0.556, 6.672, 5.819], [9.001, 0.959, 9.716], [2.398, 3.597, 11.188], [10.387, 0.167, 5.945], [2.803, 8.039, 6.324], [2.924, 4.26, 7.315], [4.409, 8.464, 11.912], [10.269, 0.291, 7.555], [4.89, 2.864, 19.352], [8.265, 1.034, 19.805], [5.948, 4.589, 20.812], [3.212, 1.392, 12.967], [1.673, 6.335, 21.788], [4.841, 6.394, 19.399], [9.688, 2.788, 17.197], [1.23, 6.38, 17.873], [3.517, 4.723, 16.025], [2.702, 1.552, 14.947], [8.013, 2.74, 13.938], [8.351, 8.131, 19.825], [9.358, 1.086, 21.566], [7.395, 2.918, 18.315], [2.384, 10.009, 19.815], [5.946, 1.088, 20.819], [8.144, 2.836, 21.913], [3.003, 8.087, 21.75], [6.836, 6.341, 20.193], [0.552, 0.798, 14.608], [1.868, 6.117, 15.901], [1.673, 9.832, 21.792], [3.814, 8.065, 19.837], [6.836, 2.837, 20.194], [1.062, 2.726, 18.186], [8.142, 6.33, 21.909], [7.157, 5.002, 13.615], [9.731, 6.453, 17.08], [0.174, 8.256, 18.478], [4.057, 0.157, 15.36], [9.36, 4.587, 21.553], [5.093, 8.26, 16.098], [6.722, 3.525, 12.333], [2.999, 1.084, 21.739], [10.422, 2.828, 20.85], [4.98, 4.614, 17.52], [6.836, 9.838, 20.197], [8.365, 4.653, 19.794], [2.323, 6.306, 19.851], [8.142, 9.832, 21.919], [10.421, 6.334, 20.853], [10.42, 9.832, 20.861], [5.946, 8.088, 20.82], [0.633, 4.582, 22.626], [3.865, 4.662, 19.687], [4.017, 1.047, 19.907], [5.643, 10.189, 16.411], [8.817, 4.687, 17.751], [5.627, 2.735, 17.205], [7.403, 4.318, 16.184], [9.358, 8.087, 21.562], [8.748, 8.079, 17.857], [3.001, 4.588, 21.738], [7.434, 6.447, 18.152], [9.648, 10.097, 16.766], [2.716, 8.127, 18.021], [4.786, 1.004, 17.792], [7.013, 1.368, 16.427], [0.873, 5.075, 14.114], [4.863, 9.75, 19.478], [0.633, 1.087, 22.635], [8.649, 1.161, 17.783], [7.151, 7.494, 14.686], [2.588, 4.535, 17.903], [4.341, 2.866, 15.612], [1.672, 2.833, 21.786], [0.632, 8.081, 22.633], [7.314, 9.705, 18.057], [1.296, 9.874, 17.978], [0.159, 0.96, 18.719], [7.683, 8.978, 12.473], [2.378, 2.687, 19.835], [3.058, 8.289, 16.111], [7.274, 7.338, 11.685], [6.752, 10.448, 11.87], [1.936, 7.231, 12.587], [7.144, 1.305, 14.569], [4.896, 4.223, 12.059], [9.452, 9.012, 14.491], [2.058, 7.86, 9.872], [4.797, 7.933, 13.41], [6.194, 5.792, 16.782], [9.996, 2.251, 13.74], [2.657, 5.477, 12.97]]}, "structure_after_r2SCAN": {"cell_angstrom": [10.5, 10.5, 28.0], "elements": "O O Si O Si Si Si O O O O Si O O O O O O O Si O Si O Si O Si Si O O Si O Si O O O O O Si O O Si O Si Si O O Si O O O O Si Si O O O Si O Si O O O O O O O O Si O Si Si O O O O O Hf O O Hf Hf Hf O O Hf O O O O O Hf O O Hf Hf Hf Hf O O O O O Hf O Hf O O O Hf O O O O O O O Hf Hf Hf Hf Hf O Hf Hf O O O O O O Hf O O Hf O O O Hf O O Hf O O O Li Li Li Li Li O O Li O Li Li O", "tags": "101011100100100101101010100100100100001110111010000001001110011101100010112121111111211222211212121111211221211222221111112121111111211112211111111111111111", "positions_angstrom": [[3.767, 1.398, 10.223], [4.858, 1.587, 7.833], [4.77, 6.587, 9.716], [4.294, 5.002, 6.912], [-0.165, 9.992, 15.059], [4.242, 1.04, 11.767], [7.862, 4.319, 14.476], [9.667, 4.363, 6.316], [8.791, 8.791, 8.459], [1.129, 9.264, 15.716], [9.619, 6.216, 7.979], [8.195, 3.984, 6.937], [3.616, 5.678, 10.368], [8.882, 0.385, 5.365], [7.023, 5.058, 6.581], [-0.058, 2.934, 10.011], [2.601, 3.229, 6.1], [4.748, 9.978, 11.569], [7.842, 2.914, 10.835], [2.325, 1.642, 6.201], [0.043, 4.784, 18.175], [7.65, 1.052, 6.21], [9.375, 4.77, 14.821], [9.894, 7.629, 8.716], [4.788, 5.993, 14.963], [5.708, 5.776, 7.168], [1.197, 8.036, 6.44], [0.549, 5.365, 10.62], [0.794, 8.129, 8.037], [0.125, 5.529, 6.886], [2.809, 8.183, 11.442], [8.999, 10.402, 8.465], [2.305, 1.253, 7.804], [5.72, 1.605, 12.257], [0.942, 1.291, 5.458], [7.701, 0.554, 7.762], [5.988, 5.991, 8.756], [3.509, 1.893, 8.711], [5.377, 7.524, 10.899], [6.78, 10.024, 14.539], [3.313, 4.691, 11.666], [0.524, 9.231, 5.587], [5.403, 7.439, 14.649], [7.698, 8.911, 13.791], [1.681, 3.54, 15.093], [8.339, 3.732, 8.534], [0.714, 3.833, 11.104], [3.242, 3.494, 8.72], [4.696, 9.592, 7.277], [5.389, 7.23, 6.507], [7.774, 2.646, 6.158], [4.857, 0.524, 6.575], [4.173, 8.086, 7.184], [8.471, 6.029, 11.146], [3.883, 7.493, 8.678], [3.593, 0.827, 5.592], [8.89, 2.625, 9.687], [1.924, 1.348, 16.856], [9.972, 6.411, 11.313], [1.544, 5.079, 7.546], [6.196, 0.616, 5.677], [0.126, 6.641, 12.801], [0.145, 3.673, 12.616], [10.331, 7.685, 10.273], [0.556, 6.672, 5.819], [9.006, 0.932, 9.722], [2.295, 3.537, 11.143], [10.387, 0.167, 5.945], [2.803, 8.039, 6.324], [2.924, 4.26, 7.315], [4.31, 8.445, 11.832], [10.269, 0.291, 7.555], [4.667, 2.982, 19.066], [8.044, 1.133, 19.492], [5.72, 4.707, 20.495], [3.107, 1.315, 12.86], [1.446, 6.453, 21.472], [4.627, 6.503, 19.072], [9.504, 2.914, 16.866], [1.052, 6.532, 17.584], [3.344, 4.79, 15.749], [2.546, 1.54, 14.808], [7.854, 2.802, 13.789], [8.116, 8.251, 19.515], [9.131, 1.204, 21.249], [7.224, 3.008, 18.015], [2.166, 10.111, 19.522], [5.719, 1.206, 20.502], [7.917, 2.954, 21.596], [2.775, 8.205, 21.433], [6.608, 6.459, 19.876], [0.394, 0.864, 14.401], [1.681, 6.173, 15.616], [1.446, 9.95, 21.475], [3.611, 8.174, 19.538], [6.609, 2.956, 19.877], [0.895, 2.872, 17.794], [7.915, 6.449, 21.592], [7.021, 5.061, 13.33], [9.56, 6.595, 16.785], [-0.04, 8.368, 18.237], [3.804, 0.053, 15.266], [9.133, 4.705, 21.237], [5.095, 8.279, 16.015], [6.599, 3.475, 12.186], [2.771, 1.202, 21.423], [10.194, 2.947, 20.533], [4.766, 4.68, 17.228], [6.609, 9.956, 19.88], [8.149, 4.766, 19.476], [2.105, 6.439, 19.544], [7.914, 9.95, 21.602], [10.193, 6.452, 20.536], [10.193, 9.95, 20.545], [5.718, 8.206, 20.504], [0.406, 4.7, 22.309], [3.646, 4.765, 19.4], [3.804, 1.171, 19.585], [5.542, 10.258, 16.216], [8.642, 4.824, 17.435], [5.495, 2.848, 16.867], [7.137, 4.405, 15.929], [9.131, 8.205, 21.245], [8.563, 8.197, 17.562], [2.773, 4.706, 21.421], [7.253, 6.55, 17.848], [9.439, 10.174, 16.488], [2.519, 8.248, 17.714], [4.7, 1.143, 17.513], [6.849, 1.457, 16.08], [0.681, 5.088, 14.054], [4.64, 9.863, 19.142], [0.406, 1.205, 22.318], [8.478, 1.295, 17.482], [7.046, 7.514, 14.448], [2.402, 4.675, 17.621], [4.149, 2.919, 15.293], [1.445, 2.952, 21.47], [0.404, 8.199, 22.317], [7.109, 9.816, 17.759], [1.092, 9.988, 17.726], [-0.055, 1.12, 18.397], [7.544, 8.949, 12.222], [2.141, 2.818, 19.507], [3.0, 8.698, 15.83], [7.209, 7.18, 11.678], [6.668, 10.394, 11.567], [1.956, 7.234, 12.71], [6.85, 1.318, 14.186], [4.767, 4.096, 11.924], [9.289, 9.09, 14.208], [1.948, 7.72, 9.895], [4.611, 8.059, 13.378], [5.951, 5.909, 16.616], [9.819, 2.262, 13.597], [2.597, 5.376, 12.968]]}, "run_times": ["melt and quench of 2 cells with the learned potential PET-MAD, 64 runs (156 atoms): 1,979 to 5,468 s each on 4 vCPUs (AMD EPYC, Intel Xeon).", "r²SCAN relaxation, 126 runs (156 atoms): 79 to 797 s each on 16 vCPUs (AMD EPYC, Intel Xeon).", "HSE06 single point, 4 runs (156 atoms): 360 to 636 s each on 16 vCPUs (AMD EPYC, Intel Xeon)."]}